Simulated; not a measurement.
{"formula": "MnTa2Se5", "space_group": "Cmcm", "property": "electric field gradients and quadrupole couplings", "method": {"name": "r²SCAN+rVV10", "program": "dft", "known_error": "In our tests on 74 crystals, none a known magnet or with a U, 83 quadrupole couplings lay typically 10% from the measured ones, but small ones can be far off, and in four salts with nearly degenerate d orbitals Fe's Mössbauer splittings were mostly 1.6 to 3 times too large."}, "notes": ["The gradients are for atoms at rest. Vzz is the tensor's principal value of largest size. A coupling is the size of eQVzz/h, for the isotope's tabulated quadrupole moment Q (Stone, IAEA, INDC(NDS)-0833, 2021). A site's number counts its element's sites in the structure's order.", "Spin–orbit coupling is left out, which can move the gradients at and beside Ta. In our tests it moved some heavy elements' by next to nothing, and Bi's in Bi₂Se₃ by over half.", "The gradients are those of the magnetic state, whose order, uneven filling of the orbitals or slight distortion can give a site a gradient or an asymmetry that the structure's symmetry forbids. Where it makes a site's atoms differ, the largest is given. An NQR line leaves out the hyperfine field of that order, which would split it.", "The remaining notes are on the crystal's structure and ground state.", "Without a U, r²SCAN+rVV10 can turn an insulating sulfide or selenide with moments into a metal, as r²SCAN did GaV₄S₈ in our tests, though most such metals had no gap in HSE06 either.", "r²SCAN+rVV10 can give a metal moments that are too large, or that the real one lacks, and can choose the wrong order."], "caution": "Some of these results are doubtful; see the notes after them.", "structure": {"cell": {"a": 3.566, "b": 13.36, "c": 15.554}, "sites": [["Mn", "4c", 0, 0.1763, 0.25], ["Ta", "8f", 0, 0.2835, 0.5894], ["Se", "4c", 0, 0.8015, 0.25], ["Se", "8f", 0, 0.0784, 0.1219], ["Se", "8f", 0, 0.3549, 0.0629]], "relaxed_in": "r²SCAN+rVV10", "starting_structure": "a guess, made by putting other elements into another crystal's structure, and relaxing or resizing it with learned potentials"}, "values": {"sites": {"Mn": {"Vzz_1e21_V_per_m2": -2.38, "asymmetry": 0.83, "Vzz_axis": "along c", "isotope": "55Mn", "quadrupole_coupling_size_MHz": 19.0, "highest_NQR_line_MHz": 5.16}, "Ta": {"Vzz_1e21_V_per_m2": -13.3, "asymmetry": 0.18, "isotope": "181Ta", "quadrupole_coupling_size_MHz": 1018, "highest_NQR_line_MHz": 217}, "Se1": {"Vzz_1e21_V_per_m2": 9.31, "asymmetry": 0.04}, "Se2": {"Vzz_1e21_V_per_m2": 3.37, "asymmetry": 0.63}, "Se3": {"Vzz_1e21_V_per_m2": -2.99, "asymmetry": 0.3}}}, "ground_state": {"method": "r²SCAN+rVV10", "program": "dft", "energy_above_hull_meV_per_atom": 117, "magnetic_order": "ferrimagnetic"}, "notes_on_the_results": {"notes": ["By Löwdin's projections, Mn's d orbitals hold 5.56 electrons, and dxy + dx²−y² − (dxz + dyz)/2 − dz² is −0.09, with z along the axis of Vzz. These counts move charge from anions to cations, so they compare only between sites with like neighbours, and to about 0.03 electron. A positive imbalance makes Vzz more positive, but uneven p orbitals, which aren't counted, often outweigh it.", "At Ta, Se1, Se2 and Se3, a coarser mesh of k-points may change the gradient by up to a quarter, or by 0.04 × 10²¹ V/m² where it is small.", "Where the asymmetry is near 1, Vzz's sign and axis say little."]}, "run_times": {"this_property": ["r²SCAN+rVV10 single point with electric field gradients, 2 runs (16 atoms, spin-polarised): 51 s (324 k-points) and 2.2 min (576 k-points) on 16 vCPUs (AMD EPYC).", "r²SCAN+rVV10 single point (16 atoms, 320 k-points, spin-polarised): 91 s on 16 vCPUs (AMD EPYC).", "Together these used 73 vCPU-minutes."]}}